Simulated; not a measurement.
{"property": "adsorption energy", "adsorbate": "ZrCp(NMe2)3", "adsorbate_name": "(cyclopentadienyl)tris(dimethylamido)zirconium", "adsorbate_formula": "C11H23N3Zr", "surface": "bare TiN(100)", "series": ["Adsorption of compounds of Zr on bare TiN(100), changing the ligands", "Adsorption of ZrCp(NMe2)3 on the metals, nitrides and oxides that meet in selective deposition, changing the surface"], "definition": "The energy of the slab with one adsorbate, less those of the relaxed clean slab and the free adsorbate, so that a negative one means binding. It has no zero-point, thermal or spin–orbit term.", "method": "Plane-wave PAW DFT, with a dipole correction and Gaussian smearing of 0.2 eV, extrapolated to none. r²SCAN+rVV10 relaxed the slabs at a cutoff of 570 eV with a shifted 2×2 mesh, and their energies are single points with a Γ-centred 3×3 mesh. rev-vdW-DF2 and vdW-DF2 each relaxed the lowest structure and its references again, with no search of its own (so a looser form may be lower in it) and with the slab scaled to its own lattice, at 510 eV (570 for vdW-DF2). The free adsorbate is in a box, at Γ with 0.01 eV of smearing, relaxed from a conformer that the learned potential OrbMol chose. The DFT code's cutoffs are the middle of a smooth edge, and its single points have its search for lower electronic states. The slab's runs have no spin.", "slab": "The slab was cut from the bulk crystal, with 4 atomic layers. The lowest 2 are held at the bulk's places. Its cell has 52 Ti and 52 N, and one adsorbate on one side, which is 0.86 per nm².", "search": "The learned potential PET-MAD with D3 and another learned potential proposed poses from 240 starts and 48 further moves. DFT took a few steps in 14 trials, and went on to relax 2. The search was for the whole molecule, and didn't look for its reactions, whose products may lie much lower. A further search with PET-MAD, from 80 more starts, let the molecule's ligands slip on its metal, and DFT's trials include its best whole poses. Starts were put in contact, so a barrier may lie between the gas and a structure here.", "known_errors": "Against 5 measured energies of small molecules on RuO₂, IrO₂ and TiN, r²SCAN+rVV10 failed our check. It missed them by 0.47 eV on average (41% of their mean), mostly binding too strongly. The other methods' errors in the energies were 31% in rev-vdW-DF2, 17% in vdW-DF2 and 36% in RPBE. None of those adsorbates had Zr. Against the RPA on its own structures, on Cu, Ru, Mo and TiN, r²SCAN+rVV10 bound molecules more strongly by 0.42 eV on average (44%, in 38 cases), and atoms and radicals by 0.45 eV (12%, in 17). rev-vdW-DF2 did so by 21% and 13%. In 70 random cases, two searches that were at least as thorough as this one differed by over 0.05 eV in five (by up to 1.2 eV, or about 50%), and in a sixth only one of them found a minimum with the molecule whole. So a lower structure is missed in a few per cent or more. In 25 cases, 1.3 to 2 times the area moved the energy by 0.02 eV on average (1%), and 0.19 at most. On ten metallic faces two more held layers moved CO's and O's energies by 0.06 eV on average (2%), and by 0.13 at most. ", "adsorption_energy_eV": {"r²SCAN+rVV10": -2.44, "rev-vdW-DF2": -1.94, "vdW-DF2": -1.27}, "agreement": "The 3 functionals agree on the sign. They span 1.17 eV, or 48% of r²SCAN+rVV10's value.", "log10_of_the_desorption_rate_per_s": {"about": "Only an estimate, which takes the binding energy for the barrier. Its prefactor of 1e16 per second is assumed, and could be off by two or three powers of ten. Each 0.1 eV of error in the energy is about another, and r²SCAN+rVV10 mostly binds too strongly, so the true rate is probably higher, and may lie outside the range. A reaction may come first.", "150 °C": {"r²SCAN+rVV10": -13, "range_over_the_functionals": [-13, 1]}, "300 °C": {"r²SCAN+rVV10": -5, "range_over_the_functionals": [-5, 5]}}, "in_r²SCAN+rVV10": {"geometry": {"about": "A bond here is a distance within 0.4 Å of the sum of two covalent radii, or 0.3 Å with H.", "binding": "Its Zr is bonded to 1 N of the surface; 3 of its N are each bonded to 1 Ti of the surface.", "bonds_to_the_surface": {"adsorbate Zr (which had bonds to 5 C and 3 N) to surface N (which had bonds to 5 Ti)": {"ang": [2.39], "bond_index_ICOBI": [0.51]}, "adsorbate N (which had bonds to 2 C and 1 Zr) to surface Ti (which had 5 N among its neighbours)": {"ang": [2.26, 2.26, 2.27], "bond_index_ICOBI": [0.38, 0.38, 0.36]}}, "height_of_its_lowest_N_over_the_outermost_N_and_Ti_ang": 2.29, "its_most_changed_bonds_free_and_adsorbed_ang": {"Zr–N": [[2.061, 2.327], [2.073, 2.327], [2.061, 2.204]], "Zr–C": [[2.561, 2.663], [2.567, 2.666], [2.536, 2.633], [2.585, 2.665]], "C–N": [[1.444, 1.469], [1.446, 1.469], [1.442, 1.463], [1.445, 1.461]]}, "largest_move_in_the_slab_but_for_H_ang": {"N": 0.24}, "shortest_distance_to_its_periodic_images_ang": 2.89}, "parts_of_the_energy_eV": {"straining_the_slab": 0.76, "straining_the_adsorbate": 2.85, "between_its_periodic_images_without_the_slab": -0.05, "joining_the_two_in_those_shapes": -6.0}, "rVV10's_term_within_the_whole_eV": -1.33, "bader_charges_e": {"net_on_the_adsorbate's_atoms": -0.39, "at_its_closest_bonds_before_and_after": {"adsorbate Zr (which had bonds to 5 C and 3 N)": [2.31, 2.17], "surface N (which had bonds to 5 Ti)": [-1.78, -1.91], "adsorbate N (which had bonds to 2 C and 1 Zr)": [-1.25, -1.23], "surface Ti (which had 5 N among its neighbours)": [1.84, 1.9]}}, "dipole_of_the_free_adsorbate_debye": 0.41, "work_function_clean_and_covered_eV": [2.78, 2.49], "d_band_centre_of_the_clean_site_from_the_fermi_level_eV": {"Ti": 0.83}, "structure": {"about": "In Å, from the slab's nearest atom, with z along the outward normal.", "cell_ang": [[10.77, 0.0, 0.0], [0.0, 10.77, 0.0], [0.0, 0.0, 30.0]], "adsorbate": ["Zr -0.87 2.00 2.57", "C -1.56 1.16 5.00", "C -1.82 2.55 5.00", "C -0.58 3.21 4.93", "C 0.44 2.25 4.85", "C -0.18 0.98 4.94", "H -2.29 0.37 5.10", "H -2.78 3.04 5.09", "H -0.44 4.27 4.98", "H 1.51 2.44 4.81", "H 0.33 0.03 4.98", "C -3.55 0.28 2.62", "N -3.00 1.57 2.21", "C -4.00 2.55 2.62", "H -3.79 0.26 3.69", "H -4.51 0.11 2.10", "H -2.87 -0.54 2.39", "H -4.22 2.48 3.69", "H -4.96 2.34 2.11", "H -3.70 3.57 2.39", "C -0.38 -1.26 2.75", "N 0.23 -0.02 2.24", "C 1.63 -0.06 2.68", "H 0.26 -2.12 2.49", "H -0.52 -1.27 3.83", "H -1.35 -1.44 2.28", "H 1.73 -0.21 3.76", "H 2.18 -0.89 2.21", "H 2.15 0.86 2.41", "C -1.65 5.20 2.76", "N -0.62 4.29 2.25", "C 0.66 4.86 2.67", "H -2.62 4.98 2.31", "H -1.40 6.23 2.48", "H -1.77 5.16 3.85", "H 1.50 4.21 2.41", "H 0.85 5.84 2.19", "H 0.70 5.05 3.75"], "nearest_atoms_of_the_slab": ["Ti 0.00 0.00 0.00", "Ti -0.83 4.18 0.00", "Ti -2.56 1.66 -0.02", "N -0.44 2.09 0.23", "N -4.61 1.25 -0.11", "Ti -4.17 -0.84 -0.18", "Ti -5.02 3.34 -0.18", "Ti 0.82 6.65 -0.19", "Ti 2.48 -1.64 -0.19", "N 1.24 4.58 -0.09", "N -1.25 6.24 -0.05", "N 2.07 0.43 -0.09", "N -2.94 3.76 -0.03", "N 0.41 -2.07 -0.05", "N -2.10 -0.42 -0.03", "Ti -1.67 -2.48 -0.19", "Ti -3.33 5.82 -0.18", "N -7.07 2.91 0.00", "N -6.23 -1.23 -0.02", "Ti 1.68 2.51 -0.14", "Ti -6.65 0.84 -0.20", "N 2.89 7.05 -0.02", "Ti 3.30 4.99 -0.19", "N -5.40 5.40 -0.02", "N -3.75 -2.89 -0.01"]}}, "as_the_other_functionals_relaxed_it": {"rev-vdW-DF2": {"lattice_longer_by_percent": 0.1, "bond_from_its_Zr_to_N_ang": 2.4}, "vdW-DF2": {"lattice_longer_by_percent": 2.5, "bond_from_its_Zr_to_N_ang": 2.44}}, "orbital_levels_from_the_vacuum_eV": {"about": "An empty level within 1.2 eV of the vacuum is left out.", "r²SCAN+rVV10": {"free_adsorbate": {"highest_filled": -4.51}}}, "runs_below": "They are those on the slab with its adsorbate, and any that ran out of memory. The references' had like inputs, and are left out with their warnings. The first steps were stopped after six on purpose, which the DFT code can call a failure.", "run_times": ["run in the DFT code that needed more memory: 65 s on 8 vCPUs (AMD EPYC).", "relaxations with a learned potential, and not DFT (142 atoms): 57 s on one shared H100.", "search for poses with the learned potential PET-MAD-S 1.6.0 and D3, 2 runs (142 atoms): 1,809 to 2,557 s each on 16 vCPUs (AMD EPYC).", "r²SCAN+rVV10 first steps from several poses in the DFT code, 4 runs (142 atoms): 804 to 2,705 s each on 8 vCPUs (AMD EPYC, Intel Xeon).", "r²SCAN+rVV10 relaxation, 2 runs (142 atoms): 1,124 to 2,123 s each on 8 vCPUs (AMD EPYC).", "r²SCAN+rVV10 single point (142 atoms): 931 s on 16 vCPUs (AMD EPYC).", "rev-vdW-DF2 relaxation (142 atoms): 891 s on 8 vCPUs (AMD EPYC).", "rev-vdW-DF2 single point (142 atoms): 138 s on 16 vCPUs (AMD EPYC).", "vdW-DF2 relaxation (142 atoms): 1,111 s on 8 vCPUs (Intel Xeon).", "vdW-DF2 single point (142 atoms): 174 s on 16 vCPUs (AMD EPYC)."]}